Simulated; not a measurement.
{"formula": "Li2Ba2PuO6", "space_group": "R-3m", "property": "magnetic ground state among collinear orders", "method": {"name": "r²SCAN", "program": "dft", "known_error": "On compounds of Ce, Yb and the actinides in our tests, it told rightly whether a magnet has a net moment or is an antiferromagnet in 29 of 41, and gave moments to 30 of 43 that have no magnetic order."}, "notes": ["The moments are spins alone, and a site's is that within a sphere whose radius is about 0.4 of its atom's shortest bond.", "The values with spin–orbit coupling rest on a further run, with no atom moved and the spins started along c. All the others leave it out. A small change in an actinide's spin doesn't show that the coupling matters little.", "A partly filled 5f shell has several states in r²SCAN, and a calculation can end in one that is up to 0.1 eV per atom above the lowest, with another gap and another ranking of the magnetic orders.", "The moments on plutonium are the spins alone, without the orbital moment, which opposes the spin and is usually as large or larger. The real moments on plutonium, and their order, may be quite different, or they may vanish.", "r²SCAN puts the filled 5f levels of plutonium too high and the empty ones too low, so the real gap may be much wider than r²SCAN's, as it was by 1.5 to 2 eV in our tests of three dioxides."], "caution": "Some of these results are doubtful; see the notes after them.", "structure": {"cell": {"a": 5.905, "c": 16.014}, "sites": [["Li", "6c", 0, 0, 0.4243], ["Ba", "6c", 0, 0, 0.2263], ["Pu", "3a", 0, 0, 0], ["O", "18h", 0.1579, 0.8421, 0.0798]], "relaxed_in": "r²SCAN", "starting_structure": "a calculated one from the Alexandria database"}, "values": {"magnetic_order": "antiferromagnetic", "kind_of_order_is_decided_in_this_method": false, "net_moment_μB_per_formula_unit": 0.0, "site_moments_μB": {"Pu": [2.02, -2.02], "O": [0.06, -0.06]}, "with_spin_orbit": {"sizes_of_spin_moments_μB": {"Pu": 0.0}}, "without_it_on_the_same_k_points": {"sizes_of_spin_moments_μB": {"Pu": 2.02}}, "list_of_orders": [{"order": "the ground state's order (spins opposed in none of the Pu–Pu pairs at 5.91 Å and all at 6.33 Å)", "energy_meV_per_magnetic_atom": -0.6}, {"order": "parallel spins", "energy_meV_per_magnetic_atom": 0}, {"order": "spins opposed in 2/3 of the Pu–Pu pairs at 5.91 Å and 2/3 at 6.33 Å", "energy_meV_per_magnetic_atom": 0.7}, {"order": "spins opposed in 2/3 of the Pu–Pu pairs at 5.91 Å and 1/3 at 6.33 Å", "energy_meV_per_magnetic_atom": 1.0}]}, "ground_state": {"method": "r²SCAN", "program": "dft", "energy_above_hull_meV_per_atom": 29}, "notes_on_the_results": {"notes": ["By their coarse meshes of k-points, the list's energies can be several meV off.", "The magnetic order is undecided, since the lowest states are too close to rank with confidence. One of them has a net moment of 2.0 μB per formula unit, and the values are for another. Spins are parallel out to 5.91 Å, and opposed in all of the Pu–Pu pairs at 6.33 Å and in all at 8.66 Å. The spins form alternating (001) layers, 5.3 Å apart.", "This is the lowest state found from five collinear starts. The list's distances and energies, per Pu, are from rougher runs with fewer k-points, on the structure relaxed from parallel spins. With the full k-points, and relaxed only where that promised a gain, this state lies 0.8 meV per Pu below parallel spins. Relaxing this order promised next to no gain, so its structure is the one to which the parallel start relaxed. The gap depends on the order: in r²SCAN and on the same k-points, another state, with a net moment of 2.0 μB per formula unit, has a gap that is 0.09 eV narrower. In the rougher runs, an opposed order at +0.7 meV per Pu has a gap in r²SCAN that is 0.18 eV wider than parallel spins'. The list leaves out the state without moments, which lies at +352.", "The moments vanish in a run with spin–orbit coupling, so the magnetic order that is given may exist only without it."]}}